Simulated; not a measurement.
{"formula": "TlNpTaO6", "space_group": "Imma", "property": "magnetic ground state among collinear orders", "method": {"name": "r²SCAN", "program": "dft", "known_error": "On compounds of Ce, Yb and the actinides in our tests, it told rightly whether a magnet has a net moment or is an antiferromagnet in 29 of 41, and gave moments to 30 of 43 that have no magnetic order."}, "notes": ["The moments are spins alone, and a site's is that within a sphere whose radius is about 0.4 of its atom's shortest bond.", "A label such as O3 counts that element's sites, in the structure's order.", "The values with spin–orbit coupling rest on a further run, with no atom moved and the spins started along c. All the others leave it out. A small change in an actinide's spin doesn't show that the coupling matters little.", "A partly filled 5f shell has several states in r²SCAN, and a calculation can end in one that is up to 0.1 eV per atom above the lowest, with another gap and another ranking of the magnetic orders.", "The moments on neptunium are the spins alone, without the orbital moment, which opposes the spin and is usually as large or larger. The real moments on neptunium, and their order, may be quite different, or they may vanish.", "r²SCAN puts the filled 5f levels of neptunium too high and the empty ones too low, so the real gap may be much wider than r²SCAN's, as it was by 1.5 to 2 eV in our tests of three dioxides.", "With spin–orbit coupling a gap in r²SCAN is usually too narrow, so it needn't be nearer the real one than the gap without."], "caution": "Some of these results are doubtful; see the notes after them.", "structure": {"cell": {"a": 7.424, "b": 7.789, "c": 10.687}, "sites": [["Tl", "4e", 0, 0.25, 0.5628], ["Np", "4a", 0, 0, 0], ["Ta", "4c", 0.25, 0.25, 0.25], ["O", "4e", 0, 0.25, 0.3087], ["O", "4e", 0, 0.25, 0.9304], ["O", "16j", 0.1967, 0.0696, 0.1239]], "relaxed_in": "r²SCAN", "starting_structure": "a calculated one from the Alexandria database"}, "values": {"magnetic_order": "antiferromagnetic", "kind_of_order_is_decided_in_this_method": true, "net_moment_μB_per_formula_unit": 0.0, "site_moments_μB": {"Np": [1.02, -1.02], "O3": [0.04, -0.04]}, "with_spin_orbit": {"sizes_of_spin_moments_μB": {"Np": 0.94}}, "without_it_on_the_same_k_points": {"sizes_of_spin_moments_μB": {"Np": 1.02}}, "list_of_orders": [{"order": "the ground state's order (spins opposed in all of the Np–Np pairs at 3.89 Å, none at 6.51 Å and none at 7.42 Å)", "energy_meV_per_magnetic_atom": -7.6}, {"order": "spins opposed in all of the Np–Np pairs at 3.89 Å, half at 6.51 Å and all at 7.42 Å", "energy_meV_per_magnetic_atom": -7.1}, {"order": "spins opposed in all of the Np–Np pairs at 3.89 Å, all at 6.51 Å and none at 7.42 Å", "energy_meV_per_magnetic_atom": -6.5}, {"order": "spins opposed in half of the Np–Np pairs at 3.89 Å, half at 6.51 Å and all at 7.42 Å", "energy_meV_per_magnetic_atom": -3.7}, {"order": "parallel spins", "energy_meV_per_magnetic_atom": 0}]}, "ground_state": {"method": "r²SCAN", "program": "dft", "energy_above_hull_meV_per_atom": 47}, "notes_on_the_results": {"notes": ["By their coarse meshes of k-points, the list's energies can be several meV off.", "Spins are opposed in all of the Np–Np pairs at 3.89 Å. The spins form alternating (010) layers, 3.9 Å apart.", "This is the lowest state found from nine collinear starts. The list's distances and energies, per Np, are from rougher runs with fewer k-points, on the structure relaxed from parallel spins. With the two compared states relaxed and with the full k-points, this state lies 7.7 meV per Np below parallel spins. The list leaves out further states, from −3.7 up.", "The ground state's band edges weren't searched for again with spin–orbit coupling, so its gap with that may be too wide."]}}